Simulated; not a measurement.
{"molecule": "SiF3(OSiMe3)", "what": "The cross section and rate for the ionisation of trifluoro(trimethylsiloxy)silane by electrons, with its polarisability, in the gas", "formula": "C3H9F3OSi2", "ligands": {"OSiMe3": "trimethylsiloxo"}, "about": "Each species is calculated as one molecule in vacuum, in its lowest form found. Molecules are chosen to fill series, and some have never been made.", "series": ["The ions of Si(OSiMe3)X3, in the gas", "The ions of SiF3X, in the gas"], "method": {"structure": "The lowest form found of the neutral, a singlet, from starts that the learned potential OrbMol-v2 proposed. It was relaxed in ωB97X-D3(BJ), in PySCF.", "cross_section": "The binary-encounter-Bethe (BEB) model of Kim and Rudd (Phys. Rev. A 50, 3954), a formula with no fitted constant, on the binding and kinetic energies of Hartree–Fock orbitals from PySCF 2.15.1. Those are in def2-TZVP. The level with the largest share (97%) of the orbital that ωB97X-D3(BJ)'s ion lacks is moved to ωB97M-V's vertical ionisation energy, as is any that lies above that, and the others keep Hartree–Fock's energies, which are often too deep. The rates depend strongly on those levels, so they're rougher than the peak. It's the total over all the ions that a collision gives, but leaves out excitation followed by autoionisation. Orbitals of like energies are listed together. Atoms beyond Ne have that basis uncontracted, and SBKJC core potentials, after Huo and Kim (Chem. Phys. Lett. 319, 576). Ionisation from those cores is left out.", "on_G₀W₀'s_levels": "The same sum, on ωB97X-D3(BJ)'s orbitals in that basis, with their binding energies from PySCF's G₀W₀ (density-fitted, by analytic continuation), and with no level moved. Each estimates a band of the photoelectron spectrum, without spin–orbit coupling, though beyond about 20 eV a real band often breaks up into satellites. Levels that DFT puts deeper than 40 eV only keep DFT's energies, and are marked so. A level's make-up is Löwdin's, in the free atoms' orbitals.", "dipole_and_polarisability": "ωB97M-V without its VV10 term, in PySCF, with all electrons in x2c-TZVPPall and diffuse functions. The polarisability is the electronic part alone, from the dipole in small static fields."}, "checks_against_measurements": ["On 13 measured peak cross sections of main-group molecules (etchants, CO2 and halides of Si, Ga, Ge and Sn), BEB on Hartree–Fock's levels is off by a mean of 1.54 Å² (20.6%), and it misses the limits that were set beforehand (20% in values, 50% in their differences, and 85% of those with the right sign). Its mean signed error is -9.8%, and its largest is 3.71 Å². Its differences between related molecules are 38% off, and 10 of the 11 that are clearly not zero have the right sign. On those 13, BEB on G₀W₀'s levels is off by 22.7%, and misses the limits too. On 7 more (alcohols, oxides of nitrogen and C2H2), which are too few to judge, the two are off by 12.5% and 20.6%, or 16.1% and 19.5% with a rough value for SiMe4.", "The rates, and the cross sections away from the peak, aren't checked.", "On 240 measured photoelectron bands up to 20 eV, of 50 small closed-shell molecules with no metal (matched in order), G₀W₀ is off by a mean of 0.24 eV (1.6%) and at most 1.0 eV, which passes the limit of 3% that was set beforehand. On 58 measured first bands of closed shells, many with heavy atoms, G₀W₀ is off by a mean of 0.15 eV (1.3%) and at most 0.5 eV, which passes the limit of 3% that was set beforehand. Radicals' aren't checked.", "On 16 measured polarisabilities (of hydrides, halides, three metallocenes and OsO4), ωB97M-V is off by a mean of 0.31 Å³ (3.6%), which passes the limit of 6% that was set beforehand, as do its trends. It had no case like this one, so this counts as unchecked."], "vertical_ionisation_energy_eV": {"ωB97M-V": 10.86, "PBE0-D3(BJ)": 10.58, "r²SCAN-D4": 10.34, "B2GP-PLYP-D3(BJ)": 10.88, "CCSD(T)": 11.05}, "Hartree–Fock_orbitals_[binding_eV,kinetic_eV,electrons]": [[12.1, 31.9, 4, "moved to the ionisation energy"], [14.7, 37.5, 4], [14.9, 28.0, 4], [15.4, 28.8, 4], [16.1, 36.5, 4], [16.5, 41.6, 2], [17.7, 88.3, 2], [18.2, 83.0, 4], [18.9, 77.5, 6], [20.3, 74.1, 4], [20.5, 61.8, 2], [22.5, 64.3, 2], [25.5, 33.0, 4], [26.7, 29.2, 2], [37.1, 71.5, 2], [43.9, 102.4, 6], [305.1, 435.9, 6], [559.9, 794.3, 2], [715.9, 1013.4, 6]], "BEB_cross_section_Å²": {"12 eV": 0.249, "15 eV": 0.946, "20 eV": 3.84, "30 eV": 9.44, "50 eV": 14.8, "70 eV": 16.5, "100 eV": 16.7, "200 eV": 14.1, "500 eV": 8.66, "1000 eV": 5.35}, "its_peak": {"eV": 88, "Å²": 16.8}, "BEB_rate_coefficient_for_Maxwellian_electrons_m³_per_s": {"kT = 2 eV": {"value": 1.7e-16, "with_the_methods'_highest_and_lowest_ionisation_energies": [1.5e-16, 2.2e-16]}, "kT = 3 eV": {"value": 1.7e-15, "with_the_methods'_highest_and_lowest_ionisation_energies": [1.6e-15, 2e-15]}, "kT = 5 eV": {"value": 1.4e-14, "with_the_methods'_highest_and_lowest_ionisation_energies": [1.4e-14, 1.5e-14]}, "kT = 10 eV": {"value": 9.1e-14, "with_the_methods'_highest_and_lowest_ionisation_energies": [9e-14, 9.5e-14]}}, "on_G₀W₀'s_levels": {"G₀W₀_levels_[binding_eV,kinetic_eV,electrons,make-up]": [[11.3, 34.9, 4, "63% C 2p"], [13.5, 49.1, 4, "48% O 2p, 25% C 2p"], [14.0, 27.6, 2, "58% C 2p, 39% H 1s"], [14.2, 33.3, 2, "52% C 2p, 28% H 1s"], [14.5, 32.5, 2, "51% C 2p, 30% H 1s"], [14.6, 36.7, 2, "48% C 2p, 27% H 1s"], [15.0, 38.2, 2, "44% C 2p, 24% H 1s"], [15.0, 44.9, 2, "39% C 2p, 29% F 2p"], [15.3, 32.8, 2, "47% C 2p"], [15.5, 81.3, 2, "86% F 2p"], [16.1, 74.8, 4, "76% F 2p"], [16.8, 67.6, 2, "70% F 2p"], [16.8, 80.0, 4, "95% F 2p"], [18.3, 75.9, 4, "85% F 2p"], [18.6, 58.3, 2, "43% F 2p, 30% O 2p"], [20.3, 59.6, 2, "47% F 2p, 25% O 2p"], [22.5, 33.8, 4, "52% C 2s, 37% H 1s"], [23.5, 29.5, 2, "48% C 2s, 31% H 1s"], [31.5, 72.1, 2, "74% O 2s"], [37.7, 105.6, 4, "88% F 2s"], [38.5, 96.3, 2, "81% F 2s"], [279.2, 435.5, 6, "99% C 1s", "DFT's"], [523.4, 793.8, 2, "100% O 1s", "DFT's"], [674.1, 1012.8, 6, "100% F 1s", "DFT's"]], "BEB_cross_section_Å²": {"12 eV": 0.134, "15 eV": 1.02, "20 eV": 4.65, "30 eV": 10.9, "50 eV": 16.7, "70 eV": 18.5, "100 eV": 18.6, "200 eV": 15.6, "500 eV": 9.54, "1000 eV": 5.89}, "its_peak": {"eV": 86, "Å²": 18.7}, "BEB_rate_coefficient_for_Maxwellian_electrons_m³_per_s": {"kT = 2 eV": 1.7e-16, "kT = 3 eV": 1.9e-15, "kT = 5 eV": 1.6e-14, "kT = 10 eV": 1e-13}, "agreement": "Its first level, at 11.24 eV, is 4% above ωB97M-V's vertical ionisation energy without its spin–orbit shift. Its peak is 11% above that on Hartree–Fock's levels, and its rate at kT = 3 eV is 10% above theirs."}, "in_ωB97M-V": {"dipole_moment_D": 2.95, "mean_polarisability_Å³": 12.7}, "atoms_in_ωB97X-D3(BJ)_Å": "Si 0.000 0.000 0.000; F -1.148 -0.752 0.784; F 0.797 -1.101 -0.810; F -0.684 0.965 -1.042; C 1.928 -1.298 2.624; Si 2.092 0.498 2.157; C 1.713 1.622 3.587; C 3.759 0.860 1.417; O 0.948 0.817 0.975; H 2.116 -1.952 1.758; H 0.918 -1.518 3.005; H 2.652 -1.566 3.411; H 0.709 1.419 3.993; H 1.748 2.678 3.276; H 2.444 1.481 4.399; H 4.561 0.683 2.153; H 3.824 1.909 1.088; H 3.950 0.216 0.545", "run_times": ["ωB97X-D3(BJ) relaxations of a neutral species, with its vibrations, and its single points in four functionals and with spin–orbit coupling, and its ions at that structure, its Hartree–Fock orbitals and its dipole in small fields, in PySCF (18 atoms): 1,736 s on 8 vCPUs (Intel Xeon).", "ωB97X-D3(BJ) single points of a neutral and its cation, with the neutral's Hartree–Fock orbitals and G0W0 levels, in PySCF (18 atoms): 129 s on 8 vCPUs (AMD EPYC)."]}